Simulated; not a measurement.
{"formula": "Bi4O4Se3", "space_group": "Amm2", "property": "surface energy and band edges", "of": {"face": "(1 1 3)", "terminations": ["O, with Bi at 0.23 Å beneath it as cut", "Se, with Bi at 0.42 Å beneath it as cut"]}, "method": {"name": "r²SCAN on a slab", "program": "dft"}, "notes": ["The cut breaks 8.9 Bi–Se (3.10 to 3.34 Å), 7.6 Bi–O (2.25 to 2.46 Å) and 1.3 Se–Se (3.06 Å) bonds per nm², for the two new faces together.", "The slab's two sides differ, so its energy and stress are their means, and any pair of numbers is in the order of the terminations.", "The slab is bare and stoichiometric. A learned potential (PET-OMat) chose its cut.", "The values leave out spin–orbit coupling.", "The remaining notes are on the crystal's structure and ground state.", "The ground state's two gaps alone don't show whether spin–orbit coupling has inverted the bands.", "Without spin–orbit coupling, the gap in r²SCAN of a compound of Pb, Bi or Po can be far wider than the real one, as it is in PbTe and Bi₂Te₃.", "With spin–orbit coupling a gap in r²SCAN is usually too narrow, unless the bands are inverted, so it needn't be nearer the real one than the gap without."], "caution": "Some of these results are doubtful; see the notes after them.", "structure": {"cell": {"a": 8.379, "b": 3.923, "c": 13.282}, "sites": [["Bi", "2a", 0, 0, 0], ["Bi", "2b", 0.5, 0, 0.0165], ["Bi", "4c", 0.2324, 0, 0.6879], ["O", "2a", 0, 0, 0.5824], ["O", "2b", 0.5, 0, 0.612], ["O", "4c", 0.2402, 0, 0.0848], ["Se", "2a", 0, 0, 0.2969], ["Se", "4c", 0.3542, 0, 0.3516]], "relaxed_in": "r²SCAN", "starting_structure": "a calculated one, made by putting other elements into a structure from the Materials Project or the Crystallography Open Database and relaxing it with the learned potential PET-OMat", "slab": {"atoms": 66, "thickness_A": 16.6, "surface_cell": {"a": 8.87, "b": 9.25, "gamma": 73.7}}}, "values": {"mean_surface_energy_J_per_m2": null, "ionisation_energy_eV": null, "electron_affinity_eV": null}, "ground_state": {"method": "r²SCAN", "program": "dft", "energy_above_hull_meV_per_atom": 49, "magnetic_order": "none"}, "notes_on_the_results": {"notes": ["As cut, the slab has an electric field inside, from a polar cut or from charge that passes between its sides, and it wasn't relaxed. Another termination of this face needn't have one. Such a field tilts a slab's levels, and makes its energy depend on its thickness. So its figures are unreliable, and none is given as a value."], "on_the_method": {"known_error": "None applies, since it gives no value."}}, "run_times": {"this_property": ["The learned potential PET-OMat, first guess at the structure, which DFT may not use (11 atoms): 10 s on 4 vCPUs (AMD EPYC).", "The learned potential PET-OMat, screening and relaxations of candidate slabs, 5 runs (at most 128 atoms): from 65 s (1 face) to 5.3 min (13 faces) on 16 vCPUs (AMD EPYC), summing to 10 min.", "r²SCAN single point, 34 runs: from 13 s (22 atoms, 120 k-points) to 5.8 min (110 atoms, 28 k-points, cell with vacuum) on 16 vCPUs (AMD EPYC), summing to 50 min.", "r²SCAN single point, 7 runs: from 35 s (11 atoms, 320 k-points) to 72 s (11 atoms, 208 k-points) on 4 vCPUs, summing to 5.5 min.", "r²SCAN relaxation in a fixed cell, 7 runs (cell with vacuum): from 39 s (22 atoms, 18 k-points, 8 steps) to 8.4 min (110 atoms, 6 k-points, 13 steps) on 16 vCPUs (AMD EPYC), summing to 17 min.", "r²SCAN single point with band energies, 3 runs (cell with vacuum): from 62 s (33 atoms, 24 k-points, bands at 24 k-points) to 6.3 min (110 atoms, 12 k-points, bands at 17 k-points) on 16 vCPUs (AMD EPYC), summing to 8.5 min.", "r²SCAN single point with band energies, 2 runs (11 atoms, bands at 1 k-point): 23 s (96 k-points) and 25 s (80 k-points) on 4 vCPUs (AMD EPYC).", "HSE06 single point with band energies (11 atoms, 80 k-points, bands at 5 k-points): 1.8 min on 16 vCPUs (AMD EPYC).", "HSE06 single point, 2 runs (22 atoms, 10 k-points, cell with vacuum): 10 to 12 min each on 16 vCPUs (AMD EPYC).", "Together these used 30 vCPU-hours.", "These runs were for 11 cuts of its faces together."]}}